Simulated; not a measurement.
{"formula": "TaGe2", "space_group": "P4/nmm", "property": "Bader charges", "method": {"name": "r²SCAN, with Bader's analysis of the density", "program": "our DFT code", "known_error": "In our tests on over 100 crystals, our DFT code's and VASP's mean charges of an element differed by 0.01 e in the median, and by about 0.3 e at most, in perchlorates, where our DFT code's match a calculation with all the electrons."}, "notes": ["Sites are numbered by element in the order of the structure's list, and are given only where an element's atoms differ by 0.05 e or more.", "A Bader charge is not an oxidation state: in a salt it's usually smaller, and in an alloy it also counts how the atoms share the space.", "Our own script averages the atoms' charges, and gives any maximum of the density on a bond between two like atoms of a non-metal or metalloid to those atoms.", "Electrons between the atoms, as in an electride, count as an atom's unless the density has a maximum there.", "The values leave out spin–orbit coupling."], "caution": "The crystal's structure or ground state is in some doubt; see the notes after the results.", "values": {"mean_charges_e": {"Ta": 1.13, "Ge": -0.57}, "charges_of_unlike_sites_e": {"Ge1": -0.48, "Ge2": -0.65}, "mean_basin_volumes_Å3": {"Ta": 15.1, "Ge": 17.8}}, "structure": {"origin_choice": 2, "cell": {"a": 3.545, "c": 8.064}, "sites": [["Ta", "2c", 0.25, 0.25, 0.2575], ["Ge", "2a", 0.75, 0.25, 0], ["Ge", "2c", 0.25, 0.25, 0.6007]], "relaxed_in": "r²SCAN", "starting_structure": "a calculated one from the Alexandria database"}, "ground_state": {"method": "r²SCAN", "program": "our DFT code", "energy_above_hull_meV_per_atom": 91, "magnetic_order": "none"}, "notes_on_the_results": {"notes": ["The remaining notes are on the crystal's structure and ground state.", "Another structure of this formula, a measured one (COD 1528656) in space group P6_222, lies 65 meV per atom below the crystal."]}, "run_times": {"this_property": ["Our DFT code, r²SCAN single point with Bader charges (6 atoms, 864 k-points): 19 s on 4 vCPUs (AMD EPYC)."]}}